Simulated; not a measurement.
{"film": "amorphous In–Si oxide (In:Si = 14:1)", "defect": "an oxygen vacancy", "series": "Oxygen vacancies in amorphous In–Si oxide (In:Si = 14:1), from site to site", "method": "Plane-wave PAW DFT in our DFT code, at the one k-point (¼, ¼, ¼) and at the film's own fixed lattice. r²SCAN found the structures, with the middle of a smooth cutoff at 330 eV in the searches and then at 540 eV. HSE06, DD-PBE0 and HISS are single points at those structures, at 510 eV. DD-PBE0 has 1/ε∞ = 0.252 of exact exchange, by the film's calculated ε∞, and HISS is a double range-separated hybrid. An even number of electrons was relaxed without spin, and then tested for a lower magnetic state in r²SCAN, but in the hybrids only at saddles with a narrow gap. \"HSE06, relaxed\" is no single point, but has each structure converged again in HSE06. At each charge DFT relaxed starting structures about the site, and for a full shell that stayed there a learned potential proposed more. The lowest form at the site was taken, which needn't be the lowest in the cell. Where hops were searched, it then settled, step by step, into any lower minimum that it reaches with its electrons kept, either over less than 0.2 eV or, if that minimum is no hop away, by a way no higher than its lowest hop. Values are for the settled form unless they say otherwise. A vacancy lies at that O site of the perfect film which is left over when all O are matched to those by the least movement, so it can move while trapped electrons stay on some of the same metals. An ionised one often settles at another site, and its main level then includes that move. Annealing, which wasn't done, would let an ionised one find lower sites and the glass close up further about it, and so raise its levels. Where no other start held two electrons, some moved metals or an O by 1 to 3 Å to make room for them, and how fast such a form arises is unknown. A formation energy has the Fermi level at the conduction edge, counts O from ½O₂ and H from ½H₂ at rest, and has Kumagai and Oba's correction for a charge's images. A level (q/q′) is the Fermi level at which those charges tie. Levels are counted from the same method's conduction edge in the perfect cell, with its atoms at rest, so a negative one is in the gap and a positive one in the band. That edge is at Γ, from a 2×2×2 mesh. Electrons that spread over more than a quarter of the atoms are the band's, and give no value. Atoms' shares and charges, lengths and harmonic wavenumbers are r²SCAN's. A free energy adds the ideal gas and three modes for each atom that comes or goes, and no other change in the film's vibrations or edges. To see whether the glass itself had relaxed, each full shell's form was undone, with any missing O put back in the best of up to 25 holes. A form one hop away wasn't, and may include such a gain. It's the end of one of the lowest few hops, and others may end lower. A metal counts as bonded to O and to H within 2.65 and 2.45 Å for In and 2.15 and 1.95 Å for Si. A bond to O is broken or made if it passes that by 0.15 Å on both sides. Coordinates are in Å from the O, the vacant site, the H or the middle of two H.", "film's_making": "The film is modelled by 6 cubic and periodic cells of 152 atoms, with no surface and no hydrogen of their own. They're fully oxidised (In at +3, Si at +4), so no cation dopes them, and they have no carriers. A learned potential cooled each from a melt, at 30 K/ps from 1,900 to 700 K, at no pressure. Its cations began mixed at random, and cells so small can't show whether they would separate. 1 more of this film's cells was dropped for beginning to crystallise. r²SCAN relaxed the cells to zero pressure, though a cube keeps a shear stress, mostly of 1 to 2 GPa, and aged them: it put a vacancy (neutral, and +2) or a proton at each O, or a hydride beside each metal atom, relaxed, undid that and relaxed again, and kept forms that were over 0.04 eV lower with no O–O or metal–metal bond. A wider search can still find lower ones. A sputtered or ALD film isn't made so, and its structure may differ.", "known_errors": "A random sample of defects was repeated, across some tens of amorphous oxides of In or Sn with various other cations. At the same structures, 34 r²SCAN levels differed in VASP by 0.03 eV, and 70 formation energies by 0.05 (root mean squares; 2 and 4% of the gap). From each method's conduction edge, 136 levels lay on average 0.53 eV higher in r²SCAN than in the RPA with G₀W₀'s edge, and 0.38 higher in HSE06 (20 and 14% of G₀W₀'s gap). DD-PBE0's and HISS's differed from the RPA's by 2 and 4% of it (root mean squares), though their gaps are 19 and 23% wider. None of those was a one-electron level, or that of a hydroxyl's own search. The following tests are of the same methods in amorphous In–Ga–Zn oxides, and not in this film. At 34 sites r²SCAN's search was repeated with twice the effort and another seed. Of their 60 forms, 49 kept their energy within 0.05 eV. Seven came out lower, by up to 0.4 eV (about 30% of r²SCAN's gap), and four higher, by up to 0.75. Forms in five compositions were relaxed again in cells eight times as large, in r²SCAN at the lower cutoff and with no new search. Some bare vacancies then gave their electrons to the band, and fell by 0.4 to 1.5 eV (30% of r²SCAN's gap or more), so the small cell can hold forms that a film wouldn't. They were all three neutral ones whose filled level lay within 0.3 eV of the conduction edge, three of 13 from there to 0.7, and seven of nine at +1 within 0.6, but none of 13 deeper forms. With electrons kept at the defect, 39 levels moved by 0.05 eV (root mean square; 4% of that gap), and 81 formation energies by 0.06, but 20 others, in which more than five atoms move over 0.5 Å, by 0.18 (15%). Where the ionised vacancy barely stays at its site, how far it settles depends on the search. ", "lab_check": "Nothing that this method gives for defects in this film has been checked against measurements. Against six measured amorphous oxides with Sn or Mg, HSE06's gaps were on average 31% too narrow, and HISS's and DD-PBE0's 12 and 15% off (root mean squares). What follows is of the same method in oxides of In, Ga and Zn alone. We found no measured thermodynamic level or formation energy of this defect in an amorphous film, so those and their trends with composition are unchecked. In crystalline ZnO, each method makes the vacancy deep, with no stable +1 charge, as is observed. Its filled level's depth there was 32% (1.0 eV) less than its absorption peak's energy in HSE06, which misses our bar of 0.8 eV, and 9 to 11% less in DD-PBE0 and HISS. With no bar set, 53 neutral vacancies' filled levels in amorphous InGaZnO₄ were compared with the mean optical depths of states in two sorts of transistor, which were put down to vacancies only by comparison with DFT. On average HSE06's were 17 and 31% too shallow, DD-PBE0's 36 and 13% too deep, and HISS's within 15%. HSE06's gap of amorphous InGaZnO₄ is 21% under measured ones, and DD-PBE0's and HISS's are 8 to 9% over.", "cell": {"atoms": "In56 Si4 O92", "side_Å": 12.6, "film's_density_g/cm³": 6.66}, "site": "cell 2, site 145 (In4), an O that was chosen at random, apart from its cell's others", "that_O_in_the_perfect_film": {"its_metals_(and_how_many_O_each_has)": "In at 2.12 Å (5 O), In at 2.18 Å (6 O), In at 2.18 Å (6 O), In at 2.54 Å (5 O)", "Bader_charge_e": -1.29, "electron's_potential_energy_over_the_mean_at_O_eV": -0.23, "atoms_within_3.5_Å_xyz": "O 0.00 0.00 0.00; In -1.05 1.19 1.40; In -0.70 0.21 -2.05; In 0.21 -2.17 0.09; In 2.44 0.35 -0.61; O 2.36 -1.48 0.34; O -0.42 -2.10 -1.91; O 1.55 0.21 -2.43; O -0.42 2.32 -1.95; O -2.88 -0.35 1.24; O 0.33 -2.06 2.37; O 0.31 2.89 1.44; O 2.41 2.41 -0.34; O -2.52 2.29 0.41"}, "cell's_gap_eV": {"r²SCAN": 1.2, "HSE06": 2.15, "DD-PBE0": 2.86, "HISS": 3.07, "HSE06, relaxed": 2.23}, "calculated_static_permittivity_in_the_correction": 15.2, "charges": [{"charge": "+2", "starting_structures": "26, of which 11 went to another place or bonding", "film's_change": {"furthest_move": "In by 1.61 Å", "move_over_0.5_Å": "2 In and 1 O", "bonds_broken": "4 In–O", "bonds_made": "5 In–O"}, "atoms_within_3.5_Å_xyz": "In 0.19 -2.35 0.11; In -0.59 0.24 -2.30; O 2.07 -1.32 0.32; O -0.39 -1.89 -1.82; O -0.30 2.21 -1.66; In 2.73 0.39 -0.58; O 1.72 0.21 -2.35; O 0.23 -2.08 2.33; O 1.78 0.91 2.65; O -3.11 -0.48 1.24; O 2.39 2.42 -0.23; O -2.48 2.29 0.59", "formation_energy_eV": {"r²SCAN": 2.73, "HSE06": 2.63, "DD-PBE0": 3.26, "HISS": 3.52, "HSE06, relaxed": 2.71}, "of_which_the_images'_correction_in_r²SCAN_eV": 0.34, "a_lower_form_one_hop_away": {"hop": "the vacancy moves", "barrier_in_r²SCAN_eV": 0.29, "formation_energy_eV": {"r²SCAN": 2.36, "HSE06": 2.32, "DD-PBE0": 2.96, "HISS": 3.33, "HSE06, relaxed": 2.38}}}, {"charge": "+1", "starting_structures": "3, of which 3 gave electrons to the conduction band", "no_form": "r²SCAN found none here, and the hybrids weren't tried."}, {"charge": "0", "starting_structures": "32, of which 6 gave electrons to the conduction band", "trapped_electrons": {"of_the_highest_filled_level": "In with 3 O has 28% (and gains 0.88 e), In with 5 O has 6% (and gains 0.17 e)", "closest_of_those_metals": "In–In at 3.39 Å, against 3.82 in the perfect film"}, "film's_change": {"furthest_move": "O by 0.72 Å", "move_over_0.5_Å": "1 O", "bonds_broken": "2 In–O", "bonds_made": "1 In–O"}, "atoms_within_3.5_Å_xyz": "In -1.06 0.74 1.24; In 0.19 -2.21 0.13; In -0.69 0.24 -2.16; O 2.24 -1.39 0.32; O -0.41 -1.95 -1.86; In 2.63 0.40 -0.59; O 1.60 0.22 -2.33; O -0.40 2.28 -1.75; O 0.34 -2.09 2.37; O -2.94 -0.47 1.23; O -2.46 2.18 0.54; O 2.40 2.43 -0.25", "trapped_electrons'_Kohn–Sham_level_eV": {"r²SCAN": -0.59, "HSE06": -1.07, "DD-PBE0": -1.73, "HISS": -1.54, "HSE06, relaxed": -1.13}, "formation_energy_eV": {"r²SCAN": 3.85, "HSE06": 3.48, "DD-PBE0": 3.51, "HISS": 3.83, "HSE06, relaxed": 3.48}}], "level_(+2/0)_from_the_conduction_edge_eV": {"r²SCAN": 0.56, "HSE06": 0.43, "DD-PBE0": 0.12, "HISS": 0.16, "HSE06, relaxed": 0.39}, "that_level_with_the_lower_forms_one_hop_away_eV": {"r²SCAN": 0.74, "HSE06": 0.58, "DD-PBE0": 0.27, "HISS": 0.25, "HSE06, relaxed": 0.55}, "stable_charge_at_the_conduction_edge,_before_any_hop": {"r²SCAN": "+2", "HSE06": "+2", "DD-PBE0": "+2", "HISS": "+2", "HSE06, relaxed": "+2"}, "those_methods_agree_on_it": true, "note_on_the_runs": "A run of rough relaxations has up to four, with the time of all and the steps of the longest.", "run_times": ["rough r²SCAN relaxations of a search, in our DFT code, 28 runs (151 to 152 atoms): 66 to 1,386 s each on 4 vCPUs (AMD EPYC, Intel Xeon).", "relaxations with a learned potential, and not DFT, 2 runs (151 atoms): 3 to 9 s each on one shared H100.", "r²SCAN relaxation and single point, in our DFT code, 3 runs (151 to 152 atoms): 212 to 565 s each on 8 vCPUs (Intel Xeon).", "single points in HSE06, DD-PBE0, HISS, with the search for lower states, in our DFT code, 2 runs (151 atoms): 41 to 52 s each on one H100.", "HSE06 relaxation and single point, in our DFT code, 2 runs (151 atoms): 24 to 30 s each on one H100.", "the molecule O₂ in each method, in our DFT code (2 atoms): 72 s on one H200.", "r²SCAN force constants by finite differences, in our DFT code (152 atoms): 378 s on 8 vCPUs (Intel Xeon).", "single points in HSE06, DD-PBE0, HISS, with the search for lower states, in our DFT code (152 atoms): 746 s on 16 vCPUs (AMD EPYC).", "HSE06 relaxation and single point, in our DFT code (152 atoms): 635 s on 16 vCPUs (Intel Xeon).", "single points in r²SCAN, HSE06, DD-PBE0, HISS, with the search for lower states, in our DFT code (152 atoms): 1,918 s on 32 vCPUs (AMD EPYC).", "single points in HSE06, with the search for lower states, in our DFT code (152 atoms): 38 s on one H100."]}